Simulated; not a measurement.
{"formula": "Ag2HgSnTe3S", "space_group": "Cm", "property": "band gap", "method": {"name": "HSE06, without phonons or spin–orbit coupling, but for the values that name the coupling", "program": "dft", "known_error": "In our tests on 80 compounds of Cu or Ag, HSE06 missed the measured gap by 0.35 eV on average, and was usually too narrow."}, "notes": ["HSE06's band edges were sought on its k-mesh, at points where the ground state's bands lie at or near their edges, and where its own levels pointed to a narrower gap. So a place that symmetry doesn't fix is usually taken from those bands, and is only rough.", "The change that spin–orbit coupling makes to the gap is from HSE06 made self-consistent with it.", "Coordinates of k are in the reciprocal axes of the conventional cell.", "The remaining notes are on the crystal's structure and ground state.", "The ground state's two gaps alone don't show whether spin–orbit coupling has inverted the bands."], "caution": "Some of these results are doubtful; see the notes after them.", "structure": {"cell": {"a": 8.739, "b": 8.94, "c": 7.628, "beta": 124.69}, "sites": [["Ag", "4b", 0, 0.219, 0], ["Hg", "2a", 0.5279, 0, 0.4713], ["Sn", "2a", 0.0243, 0, 0.4622], ["Te", "2a", 0.6351, 0, 0.1879], ["Te", "4b", 0.1214, 0.2446, 0.7298], ["S", "2a", 0.1451, 0, 0.2423]], "relaxed_in": "r²SCAN+rVV10", "starting_structure": "a calculated one from the Open Quantum Materials Database"}, "values": {"band_gap_eV": 0.55, "gap_type": "indirect, but nearly direct", "valence_top_at": "near k = (0, 0.1, 0)", "conduction_bottom_at": "Γ", "least_direct_gap_eV": 0.56, "least_direct_gap_at": "Γ", "band_gap_with_spin_orbit_eV": 0.4, "least_direct_gap_with_spin_orbit_eV": 0.42}, "ground_state": {"method": "r²SCAN+rVV10", "program": "dft", "energy_above_hull_meV_per_atom": 46, "band_gap_eV": 0.22, "band_gap_with_spin_orbit_eV": 0.12, "magnetic_order": "none"}, "notes_on_the_results": {"notes": ["At their nearest, the two edges' k-points lie 0.07 Å⁻¹ apart.", "In so narrow a gap the coupling may have inverted the bands, which this calculation doesn't check."]}, "run_times": {"this_property": ["HSE06 single point with band energies, 6 runs (8 atoms): from 19 s (3×3×3 k-mesh, bands at 4 k-points) to 99 s (45 k-points, bands at 5 k-points) on 16 vCPUs, summing to 5.8 min.", "HSE06 single point, 3 runs (8 atoms): from 20 s (3×3×3 k-mesh) to 96 s (75 k-points) on 16 vCPUs, summing to 2.7 min.", "HSE06+SOC single point with band energies, 4 runs (8 atoms, 45 k-points): from 2.5 min (bands at 10 k-points) to 4.4 min (bands at 3 k-points) on 32 vCPUs, summing to 14 min.", "Together these used 9.7 vCPU-hours."]}}